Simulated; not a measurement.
{"formula": "Sr2NiRh4Sn3", "space_group": "P-4m2", "property": "magnetic ground state among collinear orders", "method": {"name": "r²SCAN", "program": "dft", "known_error": "On metals of V to Ni other than oxides and halides in our tests, it told rightly whether a magnet has a net moment or is an antiferromagnet in 82 of 96, made strong magnets' net moments 14% too large on average, and gave moments to 13 of 22 that have no magnetic order. Its competing phases and elements may have used any of our builds. Put on one zero, their energies agreed within 0.13 meV per atom in nine of ten, but about one magnetic run in fifty ended in another state."}, "notes": ["The moments are spins alone, and a site's is that within a sphere whose radius is about 0.4 of its atom's shortest bond.", "A label such as Rh3 counts that element's sites, in the structure's order.", "The values with spin–orbit coupling rest on a further run, with no atom moved and the spins started along c. All the others leave it out.", "Plain r²SCAN's moments in the antiferromagnetic metals that we tested were about right where the measured ones are large, but 1 to 2 μB too high where those are about 2 μB or less. Plain r²SCAN also gives moments, small or large, to many metals that have no magnetic order."], "caution": "Some of these results are doubtful; see the notes after them.", "structure": {"cell": {"a": 4.416, "c": 10.767}, "sites": [["Sr", "2g", 0, 0.5, 0.2441], ["Ni", "1a", 0, 0, 0], ["Rh", "1c", 0.5, 0.5, 0.5], ["Rh", "1d", 0, 0, 0.5], ["Rh", "2g", 0, 0.5, 0.876], ["Sn", "1b", 0.5, 0.5, 0], ["Sn", "2g", 0, 0.5, 0.6301]], "relaxed_in": "r²SCAN", "starting_structure": "a calculated one from the Alexandria database"}, "values": {"magnetic_order": "antiferromagnetic", "kind_of_order_is_decided_in_this_method": true, "net_moment_μB_per_formula_unit": 0.0, "site_moments_μB": {"Ni": [0.73, -0.73], "Rh3": [0.15, -0.15]}, "with_spin_orbit": {"sizes_of_spin_moments_μB": {"Ni": 0.73, "Rh": {"from": 0.0, "to": 0.16}}}, "without_it_on_the_same_k_points": {"sizes_of_spin_moments_μB": {"Ni": 0.74, "Rh": {"from": 0.0, "to": 0.16}}}, "list_of_orders": [{"order": "spins opposed in 1/4 of the Ni–Ni pairs at 4.42 Å and none at 10.77 Å", "energy_meV_per_magnetic_atom": -3.2}, {"order": "the ground state's order (spins opposed in none of the Ni–Ni pairs at 4.42 Å and all at 10.77 Å)", "energy_meV_per_magnetic_atom": -0.6}, {"order": "parallel spins", "energy_meV_per_magnetic_atom": 0}, {"order": "spins opposed in none of the Ni–Ni pairs at 4.42 Å and half at 10.77 Å", "energy_meV_per_magnetic_atom": 2.4}, {"order": "spins opposed in all of the Ni–Ni pairs at 4.42 Å and all at 10.77 Å (0.5 μB on Ni)", "energy_meV_per_magnetic_atom": 21}]}, "ground_state": {"method": "r²SCAN", "program": "dft", "energy_above_hull_meV_per_atom": 58}, "notes_on_the_results": {"notes": ["By their coarse meshes of k-points, the list's energies can be several meV off.", "Spins are parallel out to 9.87 Å, and opposed in all of the Ni–Ni pairs at 10.77 Å and in all at 11.64 Å. The spins form alternating (001) layers, 10.8 Å apart.", "This is the lowest state found from nine collinear starts. The list's distances and energies, per Ni, are from rougher runs with fewer k-points, on the structure relaxed from parallel spins. With the full k-points, and relaxed only where that promised a gain, this state lies 7.7 meV per Ni below parallel spins. Relaxing this order promised next to no gain, so its structure is the one to which the parallel start relaxed. The order that is lowest in the list ends 1.0 meV per Ni above this one. The list leaves out further states, from +3.9 up.", "By our own fit to the orders' energies, the couplings compete. So a non-collinear order, which this search leaves out, may be lower."]}}